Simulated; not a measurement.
{"formula": "MoSe2", "space_group": "P6_3/mmc", "property": "the electronic and static permittivities, Born charges and optical vibrations at Γ", "method": {"name": "the dielectric response, starting from the crystal as relaxed in BLYP", "program": "our DFT code", "run_in": "BLYP", "as_run": ["Our DFT code calculated the response to a field and the vibrations at Γ by perturbation theory in BLYP, for the relaxed crystal. The k-mesh may be coarse for the vibrations. It wasn't refined further, since a small error in their forces would change the static permittivity by under 4%."], "by_quantity": ["birefringence: BLYP, of the electrons alone, at long wavelengths; in size", "refractive index: BLYP, of the electrons alone, at long wavelengths"], "in_general": "Perturbation theory gives the electronic permittivity and, except in most magnets, the Born charges. Where it can't take the ground state's functional, another stands in. Harmonic vibrations give the ions' part. Against measurements, r²SCAN's electronic permittivity was typically 5% off (HSE06's 2%), at worst 31% high or 66% low, and the top frequency 3%. Across 120 crystals, r²SCAN's static permittivity was typically 4% off below 20, and 21% above. Our DFT code gives the electrons' response and force constants. A repeat uses VASP. Our own scripts take slopes where runs give only forces or Berry phases, impose symmetry and sum rules, find the modes, and apply Gonze and Lee's formulas.", "caveats": ["In our tests r²SCAN's ε∞ was 7% above measurement in GaAs, but 29% in Cu₂O, whose band edge has d states."]}, "notes": ["Our DFT code calculated the response to a field and the vibrations at Γ by perturbation theory in BLYP, for the relaxed crystal. The k-mesh may be coarse for the vibrations. It wasn't refined further, since a small error in their forces would change the static permittivity by under 4%."], "caution": "Some of these results are doubtful; see the notes after them.", "structure": {"cell": {"a": 3.412, "c": 23.847}, "sites": [["Mo", "2c", "1/3", "2/3", 0.25], ["Se", "4f", "1/3", "2/3", 0.68]], "relaxed_in": "BLYP", "starting_structure": "a calculated one from the Materials Project"}, "values": {"electronic_permittivity": 7.39, "static_permittivity": 7.6, "refractive_index": 2.718, "birefringence": 1.818, "lowest_optical_vibration_at_Γ_in_cm⁻¹": 0, "highest_vibration_at_Γ_without_the_longitudinal_shift_in_cm⁻¹": 323, "highest_vibration_at_Γ_with_the_longitudinal_shift_in_cm⁻¹": 323}, "notes_on_the_results": {"notes": ["Electronic permittivity ε∞, with the ions held: 10.15 in the plane of a and b and 1.87 along c, with a mean of 7.39. Well below the gap and above the vibrations, the mean gives a refractive index of 2.718, and the birefringence is 1.818, with the lower index for a field along c. In BLYP, whose gaps are usually too narrow, the least direct gap is only 1.23 eV, so the index and the figures that follow from it may be too large. In our tests r²SCAN's ε∞ was 7% above measurement in GaAs, but 29% in Cu₂O, whose band edge has d states.", "Born charges in e, as means over directions: Mo −1.08 (principal values −1.55, −1.55 and −0.15), Se +0.54 (principal values +0.07, +0.78 and +0.78).", "Static permittivity, with the ions free and the cell held: 10.4 in the plane of a and b and 1.87 along c, with a mean of 7.55. Of the 0.16 that the ions add to the mean, 0.16 comes from the vibration at 260 cm⁻¹ (kinetic energy 62% Mo and 38% Se). The polar vibrations' mean frequency, weighted by what each adds and taken over inverse squares, is 260 cm⁻¹.", "Optical vibrations at Γ, without the longitudinal shift, in cm⁻¹: 0 (×2), 1, 153 (×4), 226, 226, 260* (×2), 260 (×2), 322*, 323. Those marked * are infrared-active. The lowest one's kinetic energy is 62% Se and 38% Mo, and the highest one's 62% Mo and 38% Se. With the field that a long polar wave brings, the highest frequency in any direction is 323 cm⁻¹.", "The lowest frequency is too near zero to tell whether the crystal would distort, since for such a vibration a real one under 20 cm⁻¹ can't be told from an imaginary one."], "on_the_method": {"caveats": ["In BLYP, whose gaps are usually too narrow, the least direct gap is only 1.23 eV, so the index and the figures that follow from it may be too large.", "The lowest frequency is too near zero to tell whether the crystal would distort, since for such a vibration a real one under 20 cm⁻¹ can't be told from an imaginary one.", "Its layers, chains or molecules are all but unbound in this functional, so its volume probably depends on where the relaxation stopped."]}}, "run_times": {"this_calculation": ["Our DFT code, BLYP DFPT Γ-point phonons, permittivity and Born charges with their ground state (6 atoms, 162 k-points, 200-point k-mesh for the field's response in a reduced basis, cell with vacuum): 2.5 min on 16 vCPUs (Intel Xeon)."]}}